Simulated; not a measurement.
{"series": "Ge in conducting carbides, on a non-metal's site", "what_changes": "the host", "about": "These values are gathered from the members' own records, and the series may have further members that aren't given here. A pair of members is compared in the methods that have both. The methods disagree on it if two put it in opposite orders, each by more than any stated margin, and it's otherwise too close to tell if one is within that margin. Signs are counted likewise. A percentage is null where the mean size is within the margin. Agreement between methods doesn't show that they're right.", "quantities": [{"quantity": "the solution energy from the guest's element, with the replaced atom going to its own pure element, in eV", "methods_and_checks": [{"for": ["TiC (C site)", "Ti₂AlC (C site)", "Ti₃SiC₂ (C site)", "Ti₃SiC₂ (Si site)", "V₂AlC (C site)", "ZrC (C site)", "NbC (C site)", "Mo₂C (C site)", "hexagonal MoC (C site)", "HfC (C site)", "TaC (C site)", "Ta₂AlC (C site)", "Ta₂C (C site)", "WC (C site)", "W₂C (C site)"], "about": "Calculated in the DFT code at 0 K, at r²SCAN's structures, which began from a learned potential's search. The other methods are single points. These solution energies haven't been checked against measurements."}, {"for": ["VC (C site)"], "about": "The other methods are single points. These solution energies haven't been checked against measurements."}], "members": [{"member": "TiC (C site)", "r²SCAN": 3.76, "PBEsol": 3.36, "RPBE": 3.52, "optB86b-vdW": 3.49}, {"member": "Ti₂AlC (C site)", "r²SCAN": 4.16, "PBEsol": 3.85, "RPBE": 3.94, "optB86b-vdW": 3.88}, {"member": "Ti₃SiC₂ (C site)", "r²SCAN": 4.0, "PBEsol": 3.75, "RPBE": 3.83, "optB86b-vdW": 3.79}, {"member": "Ti₃SiC₂ (Si site)", "r²SCAN": -0.12, "PBEsol": -0.08, "RPBE": -0.07, "optB86b-vdW": -0.13}, {"member": "VC (C site)"}, {"member": "V₂AlC (C site)", "r²SCAN": 5.12, "PBEsol": 4.84, "RPBE": 4.84, "optB86b-vdW": 4.81}, {"member": "ZrC (C site)", "r²SCAN": 2.81, "PBEsol": 2.5, "RPBE": 2.72, "optB86b-vdW": 2.66}, {"member": "NbC (C site)", "note": "Its own record lists a doubt.", "r²SCAN": 3.73, "PBEsol": 3.47, "RPBE": 3.62, "optB86b-vdW": 3.57}, {"member": "Mo₂C (C site)", "r²SCAN": 4.29, "PBEsol": 4.34, "RPBE": 4.28, "optB86b-vdW": 4.28}, {"member": "hexagonal MoC (C site)", "r²SCAN": 3.94, "PBEsol": 3.77, "RPBE": 3.85, "optB86b-vdW": 3.81}, {"member": "HfC (C site)", "r²SCAN": 3.54, "PBEsol": 3.19, "RPBE": 3.38, "optB86b-vdW": 3.34}, {"member": "TaC (C site)", "r²SCAN": 4.6, "PBEsol": 4.29, "RPBE": 4.47, "optB86b-vdW": 4.38}, {"member": "Ta₂AlC (C site)", "r²SCAN": 5.15, "PBEsol": 4.87, "RPBE": 4.96, "optB86b-vdW": 4.89}, {"member": "Ta₂C (C site)", "r²SCAN": 5.13, "PBEsol": 4.87, "RPBE": 4.99, "optB86b-vdW": 4.91}, {"member": "WC (C site)", "r²SCAN": 4.84, "PBEsol": 4.61, "RPBE": 4.72, "optB86b-vdW": 4.66}, {"member": "W₂C (C site)", "r²SCAN": 4.66, "PBEsol": 4.75, "RPBE": 4.7, "optB86b-vdW": 4.65}]}, {"quantity": "the migration barrier of the guest and a vacancy as a pair, along the easiest direction, in eV", "methods_and_checks": [{"for": ["TiC (C site)", "Ti₃SiC₂ (Si site)", "ZrC (C site)", "NbC (C site)", "hexagonal MoC (C site)", "HfC (C site)", "TaC (C site)", "WC (C site)"], "about": "Calculated in the DFT code at 0 K, at r²SCAN's structures, which began from a learned potential's search. The other methods are single points. In compounds, activation energies were on average 51% off the measured ones, and 9 of 10 were too high. That misses our mark for the values."}, {"for": ["VC (C site)"], "about": "The other methods are single points. In compounds, activation energies were on average 51% off the measured ones, and 9 of 10 were too high. That misses our mark for the values."}], "members": [{"member": "TiC (C site)", "r²SCAN": 2.65, "PBEsol": 2.59, "RPBE": 2.33, "optB86b-vdW": 2.66}, {"member": "Ti₃SiC₂ (Si site)", "r²SCAN": 0.67, "PBEsol": 0.77, "RPBE": 0.69, "optB86b-vdW": 0.74}, {"member": "VC (C site)"}, {"member": "ZrC (C site)", "r²SCAN": 3.05, "PBEsol": 2.98, "RPBE": 2.75, "optB86b-vdW": 3.08}, {"member": "NbC (C site)", "note": "Its own record lists a doubt.", "r²SCAN": 3.26, "PBEsol": 3.27, "RPBE": 3.03, "optB86b-vdW": 3.24}, {"member": "hexagonal MoC (C site)", "r²SCAN": 2.87, "PBEsol": 2.71, "RPBE": 2.58, "optB86b-vdW": 2.7}, {"member": "HfC (C site)", "r²SCAN": 3.6, "PBEsol": 3.46, "RPBE": 3.24, "optB86b-vdW": 3.54}, {"member": "TaC (C site)", "r²SCAN": 3.85, "PBEsol": 3.77, "RPBE": 3.58, "optB86b-vdW": 3.77}, {"member": "WC (C site)", "r²SCAN": 3.89, "PBEsol": 3.55, "RPBE": 3.49, "optB86b-vdW": 3.56}]}, {"quantity": "the activation energy at a fixed concentration of vacancies, in eV", "methods_and_checks": [{"for": ["TiC (C site)", "Ti₃SiC₂ (Si site)", "ZrC (C site)", "NbC (C site)", "hexagonal MoC (C site)", "HfC (C site)", "TaC (C site)", "WC (C site)"], "about": "Calculated in the DFT code at 0 K, at r²SCAN's structures, which began from a learned potential's search. The other methods are single points. In compounds, activation energies were on average 51% off the measured ones, and 9 of 10 were too high. That misses our mark for the values."}, {"for": ["VC (C site)"], "about": "The other methods are single points. In compounds, activation energies were on average 51% off the measured ones, and 9 of 10 were too high. That misses our mark for the values."}], "members": [{"member": "TiC (C site)", "r²SCAN": 2.55, "PBEsol": 2.49, "RPBE": 2.24, "optB86b-vdW": 2.57}, {"member": "Ti₃SiC₂ (Si site)", "r²SCAN": 0.66, "PBEsol": 0.76, "RPBE": 0.68, "optB86b-vdW": 0.73}, {"member": "VC (C site)"}, {"member": "ZrC (C site)", "r²SCAN": 2.92, "PBEsol": 2.85, "RPBE": 2.62, "optB86b-vdW": 2.96}, {"member": "NbC (C site)", "note": "Its own record lists a doubt.", "r²SCAN": 3.29, "PBEsol": 3.29, "RPBE": 3.05, "optB86b-vdW": 3.26}, {"member": "hexagonal MoC (C site)", "r²SCAN": 2.66, "PBEsol": 2.5, "RPBE": 2.37, "optB86b-vdW": 2.5}, {"member": "HfC (C site)", "r²SCAN": 3.47, "PBEsol": 3.33, "RPBE": 3.12, "optB86b-vdW": 3.41}, {"member": "TaC (C site)", "r²SCAN": 3.73, "PBEsol": 3.66, "RPBE": 3.47, "optB86b-vdW": 3.62}, {"member": "WC (C site)", "r²SCAN": 3.66, "PBEsol": 3.32, "RPBE": 3.28, "optB86b-vdW": 3.34}]}, {"quantity": "the binding energy of the lowest pair of the guest and a vacancy, positive where they attract, in eV", "methods_and_checks": [{"for": ["TiC (C site)", "Ti₃SiC₂ (Si site)", "ZrC (C site)", "NbC (C site)", "hexagonal MoC (C site)", "HfC (C site)", "TaC (C site)", "WC (C site)"], "about": "Calculated in the DFT code at 0 K, at r²SCAN's structures, which began from a learned potential's search. The other methods are single points. In compounds, activation energies were on average 51% off the measured ones, and 9 of 10 were too high. That misses our mark for the values."}, {"for": ["VC (C site)"], "about": "The other methods are single points. In compounds, activation energies were on average 51% off the measured ones, and 9 of 10 were too high. That misses our mark for the values."}], "members": [{"member": "TiC (C site)", "r²SCAN": 0.09, "PBEsol": 0.09, "RPBE": 0.09, "optB86b-vdW": 0.1}, {"member": "Ti₃SiC₂ (Si site)", "r²SCAN": 0.01, "PBEsol": 0.01, "RPBE": 0.01, "optB86b-vdW": 0.01}, {"member": "VC (C site)"}, {"member": "ZrC (C site)", "r²SCAN": 0.13, "PBEsol": 0.13, "RPBE": 0.12, "optB86b-vdW": 0.13}, {"member": "NbC (C site)", "note": "Its own record lists a doubt.", "r²SCAN": -0.03, "PBEsol": -0.02, "RPBE": -0.02, "optB86b-vdW": -0.02}, {"member": "hexagonal MoC (C site)", "r²SCAN": 0.22, "PBEsol": 0.21, "RPBE": 0.2, "optB86b-vdW": 0.21}, {"member": "HfC (C site)", "r²SCAN": 0.13, "PBEsol": 0.13, "RPBE": 0.12, "optB86b-vdW": 0.13}, {"member": "TaC (C site)", "r²SCAN": 0.12, "PBEsol": 0.11, "RPBE": 0.11, "optB86b-vdW": 0.15}, {"member": "WC (C site)", "r²SCAN": 0.23, "PBEsol": 0.22, "RPBE": 0.21, "optB86b-vdW": 0.22}]}]}